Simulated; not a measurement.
{"formula": "Sr2In", "space_group": "Cmcm", "property": "orbital make-up of the electronic states", "method": {"name": "r²SCAN, with Löwdin's projections of the states", "program": "our DFT code", "known_error": "In our tests on 61 crystals, our DFT code and VASP agreed within 0.05 eV on a centre and 1 point on a share nine times in ten, but another choice of orbitals often changes a share by 10 to 60% of itself, and typically moves a centre by 0.1 eV, or by 0.3 for an early metal's d and 0.7 for a metal's p."}, "notes": ["Our DFT code projects the states on free atoms' orbitals, made orthogonal by Löwdin's method, and our own script averages over energy, so counts and shares are approximate.", "A shell's centre is the mean energy of the middle 80% of its filled states, over all its element's atoms, and its marks are the means around their 10% and 90% points. Its count includes its share of the bonds, so a formally empty shell has one too.", "Energies are from the Fermi level, and states are counted down to −17 eV. A shell may have gaps between its marks, so its centre is a mean and needn't be a level. Weight in a distant band can pull a mark far out, and the centre too.", "Densities of states are of both spins, and are converged to about 5%, except beside narrow peaks and in dips. Those at the Fermi level are averaged over about 0.1 eV, so beside a steep edge they take in its tail.", "The rest of the states lies in shells that aren't named, such as most elements' outer s, or in no orbital, as between the atoms. Most metals' empty p shells aren't projected on, so their neighbours' counts and shares take in part of that weight.", "The empty d shell of Sr is projected on for the shares, and not for the counts.", "The d shell of Sr is wide enough to take in part of the neighbours' states, so its weight at the Fermi level can be too high.", "These states are calculated without spin–orbit coupling, which would split In 5p."], "caution": "The crystal's structure or ground state is in some doubt; see the notes after the results.", "values": {"filled_shells": {"In 5s": {"electrons_per_atom": 1.7, "centre_eV": -5.1, "lower_mark_eV": -6.0, "upper_mark_eV": -2.6}, "In 5p": {"electrons_per_atom": 2.9, "centre_eV": -1.13, "lower_mark_eV": -2.6, "upper_mark_eV": -0.3}}, "states_at_the_fermi_level_per_eV_per_atom": 0.54, "mean_states_per_eV_per_atom_in_ranges_from_the_fermi_level": {"−1.5 to 0 eV": 0.79, "−0.3 to 0 eV": 0.55, "0 to 0.3 eV": 0.6, "0 to 1.5 eV": 0.77}, "shares_at_the_fermi_level_percent": {"Sr 4d": 53, "In 5p": 36, "In 5s": 2, "the rest": 9}, "states_at_the_fermi_level_per_eV_per_atom_of_its_element": {"Sr 4d": 0.43, "In 5s": 0.031, "In 5p": 0.58}}, "structure": {"cell": {"a": 4.19, "b": 19.338, "c": 5.969}, "sites": [["Sr", "4c", 0, 0.0735, 0.25], ["Sr", "4c", 0, 0.788, 0.25], ["In", "4c", 0, 0.4274, 0.25]], "relaxed_in": "r²SCAN", "starting_structure": "a calculated one from the Alexandria database"}, "ground_state": {"method": "r²SCAN", "program": "our DFT code", "energy_above_hull_meV_per_atom": 87, "magnetic_order": "ferromagnetic", "kind_of_order_is_decided_in_this_method": false}, "notes_on_the_results": {"notes": ["Within 1.5 eV of the Fermi level the density of states, per eV and atom and averaged over about 0.1 eV, is highest (1.10) at −0.95 eV. It stays above half of that from −1.58 to −0.18 eV, which reaches beyond those 1.5 eV. Within 1.5 eV of the Fermi level it is lowest (0.54) at the Fermi level.", "The remaining notes are on the crystal's structure and ground state.", "Another structure of this formula, one built by analogy with a form of Eu₂In, in space group Pnma, lies 79 meV per atom below the crystal.", "DFT often gives a metal weak moments that the real one lacks, so this one's may not be real."]}, "run_times": {"this_property": ["Our DFT code, r²SCAN single point with density of states, 4 runs (6 atoms, 486 k-points, 2,816-point k-mesh for the density of states, spin-polarised): 1.8 to 2.3 min each on 16 vCPUs (Intel Xeon), summing to 7.8 min.", "Of these, the runs added for the analysis of the shells (methods run: r²SCAN) used 65 vCPU-minutes.", "Of these, the runs added for the analysis of the Fermi level (methods run: r²SCAN) used 60 vCPU-minutes.", "A calculation may also rest on runs that weren't added for it."]}}